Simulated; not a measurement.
{"formula": "Na2MnCrTe4", "space_group": "P2/m", "property": "relaxed structure and formation energy", "method": {"name": "r²SCAN+rVV10", "program": "dft"}, "notes": ["A learned potential took the relaxation's first steps, and DFT finished it. No distortion of lower symmetry was looked for, except any that an order of spins or orbitals brings, so the crystal may be unstable against one.", "The values with spin–orbit coupling rest on a further run, with no atom moved and the spins started along c. All the others leave it out.", "The hull is built from a list of measured and predicted phases of these elements, in the same method. Most of those were relaxed by a learned potential and then loosely by DFT, which in a few left the potential's cell as it was.", "In our tests the cohesive energies of 22 transition metals missed by 0.4 eV per atom on average, and a compound carries its elements' errors in proportion.", "The states at the Fermi level are averaged over about 0.1 eV.", "A label such as Na1 counts that element's sites, in the structure's order.", "Our list of phases has no other structure of this formula, so none was compared.", "r²SCAN+rVV10 can give a metal moments that are too large, or that the real one lacks, and can choose the wrong order."], "structure": {"cell": {"a": 7.045, "b": 4.054, "c": 7.715, "beta": 107.53}, "sites": [["Na", "1a", 0, 0, 0], ["Na", "1e", 0.5, 0.5, 0], ["Mn", "1f", 0, 0.5, 0.5], ["Cr", "1g", 0.5, 0, 0.5], ["Te", "2m", 0.2416, 0, 0.7077], ["Te", "2n", 0.2703, 0.5, 0.2959]], "relaxed_in": "r²SCAN+rVV10", "before_relaxation": {"source": "a calculated one from the Alexandria database", "space_group": "P2/m", "cell": {"a": 7.05, "b": 4.083, "c": 7.842, "beta": 107.59}, "sites": [["Na", "1a", 0, 0, 0], ["Na", "1e", 0.5, 0.5, 0], ["Mn", "1f", 0, 0.5, 0.5], ["Cr", "1g", 0.5, 0, 0.5], ["Te", "2m", 0.2388, 0, 0.7016], ["Te", "2n", 0.2717, 0.5, 0.3006]]}}, "values": {"formation_energy_eV_per_atom": -0.722, "energy_above_hull_meV_per_atom": 22, "cohesive_energy_eV_per_atom": 3.16, "band_gap_eV": 0.0, "states_at_fermi_level_per_eV_per_atom": 0.27, "unenhanced_sommerfeld_coefficient_mJ_per_K2_per_mol_of_atoms": 0.64, "density_g_per_cm3": 5.24, "volume_Å3_per_atom": 26.26, "magnetic_order": "ferromagnetic", "kind_of_order_is_decided_in_this_method": true, "net_moment_μB_per_formula_unit": 7.0, "formation_energy_with_spin_orbit_eV_per_atom": -0.719, "band_gap_with_spin_orbit_eV": 0.0, "states_at_fermi_level_with_spin_orbit_per_eV_per_atom": 0.3, "dimensions_of_bonding": 3, "is_polar": false, "nearest_neighbours_Å": {"Cr–Te": 2.76, "Mn–Te": 2.81, "Na–Te": 3.17}, "neighbours": {"Na1": "6 Te at 3.21 Å [NaTe₆ octahedron, angles 78 to 102°]", "Na2": "6 Te at 3.17 Å [NaTe₆ octahedron, angles 78 to 102°]", "Mn": "6 Te (2 at 2.81 and 4 at 2.82 Å) [MnTe₆ octahedron, angles 86 to 94°]", "Cr": "6 Te (2 at 2.76 and 4 at 2.77 Å) [CrTe₆ octahedron, angles 86 to 94°]", "Te1": "1 Cr at 2.76 Å, 2 Mn at 2.82 Å and 3 Na (2 at 3.17 and 1 at 3.21 Å)", "Te2": "2 Cr at 2.77 Å, 1 Mn at 2.81 Å and 3 Na (1 at 3.17 and 2 at 3.21 Å)"}, "lowest_mixture_of_other_formulas": [{"formula": "NaCrTe2", "space_group": "P-3m1", "share_of_atoms": 0.5, "formation_energy_eV_per_atom": -0.754, "structure_is_from": "OQMD"}, {"formula": "Na2MnTe2", "space_group": "Ibam", "share_of_atoms": 0.312, "formation_energy_eV_per_atom": -0.93, "structure_is_by_analogy": true}, {"formula": "MnTe2", "space_group": "P-3m1", "share_of_atoms": 0.188, "formation_energy_eV_per_atom": -0.41, "structure_is_by_analogy": true}], "energy_above_that_mixture_meV_per_atom": 22}, "notes_on_the_results": {"notes": ["Through its 6 Te, Na1 shares edges with 6 Na, 4 Mn and 2 Cr, and corners with 6 Cr. Through its 6 Te, Na2 shares edges with 6 Na, 2 Mn and 4 Cr, and corners with 6 Mn. Through its 6 Te, Mn shares edges with 6 Na, 2 Mn and 4 Cr, and corners with 6 Na. Through its 6 Te, Cr shares edges with 6 Na, 4 Mn and 2 Cr, and corners with 6 Na.", "The formation energy is relative to bcc Na, antiferromagnetic δ-Mn (lower in r²SCAN+rVV10 than its usual form), antiferromagnetic bcc Cr and trigonal Te.", "The MnTe₂ in the mixture lies 5 meV per atom below a measured form, which is in space group Pa-3 (COD 1011352).", "Its electrons could fill whole bands, but these overlap the next by at least 0.86 eV."], "on_the_method": {"known_error": "On compounds with a large volume per atom in our tests, it missed measured formation enthalpies by 0.06 eV per atom and volumes by 1.7% on average. Its competing phases and elements may have used any of our builds. Put on one zero, their energies agreed within 0.13 meV per atom in nine of ten, but about one magnetic run in fifty ended in another state."}}, "run_times": {"relaxation_and_ground_state": ["The learned potential PET-OMat, first guess at the structure, which DFT may not use (8 atoms): 8 s on 4 vCPUs (AMD EPYC).", "r²SCAN+rVV10 single point (8 atoms, 48 k-points, spin-polarised): 21 s on 4 vCPUs (Intel Xeon).", "r²SCAN+rVV10 single point, 24 runs (spin-polarised): from 7 s (16 atoms, 80 k-points, light settings) to 83 s (32 atoms, 126 k-points) on 16 vCPUs, summing to 8.4 min.", "r²SCAN+rVV10 relaxation, 2 runs (spin-polarised, 5 steps): 26 s (8 atoms, 200 k-points) and 97 s (16 atoms, 252 k-points) on 16 vCPUs.", "r²SCAN+rVV10 single point with band energies, 2 runs (8 atoms, 504 k-points, spin-polarised): 13 s (bands at 21 k-points) and 37 s (bands at 321 k-points) on 16 vCPUs.", "r²SCAN+rVV10 single point with density of states (8 atoms, 96 k-points, 768-point k-mesh for the density of states, spin-polarised): 19 s on 16 vCPUs (Intel Xeon).", "r²SCAN+rVV10+SOC single point with density of states (8 atoms, 96 k-points, 768-point k-mesh for the density of states): 91 s on 16 vCPUs (Intel Xeon).", "Together these used 3.5 vCPU-hours."]}}